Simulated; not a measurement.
{"formula": "C10H22MgN4O16P4", "space_group": "P-1", "property": "refractive index and optical absorption", "method": {"name": "r²SCAN+rVV10 by independent particles, moved to HSE06's gap, without excitons, local fields, phonons or spin–orbit coupling", "program": "dft", "known_error": "In our tests on three crystals of molecules or rare-gas atoms the refractive index was 6 to 9% too high, partly because their relaxed cells are denser than the measured ones."}, "notes": ["Local fields, which are strong in a molecule or a molecular ion, would lower the index most along its bonds, and can halve the birefringence, though they hardly changed a carbonate's.", "The onsets rest on HSE06's gap, which is too narrow in such crystals, and leave out excitons, which lower a real edge and so take back much of that error, or reverse it. In our two tests, that gap lay 0.3 and 0.4 eV above the measured edge of absorption.", "The remaining notes are on the crystal's structure and ground state.", "In a crystal of molecules, the gap in r²SCAN+rVV10 was typically 35 to 45% narrower than by G₀W₀ in our tests."], "values": {"refractive_index_at_long_wavelengths": 1.63, "electronic_permittivity": 2.67, "refractive_index_at_589_nm": 1.65, "refractive_index_at_589_nm_by_polarisation": {"at 36° from a": 1.56, "at 32° from c": 1.68, "at 44° from b": 1.7}, "birefringence_at_long_wavelengths": 0.129, "birefringence_at_589_nm": 0.137, "abbe_number": 54, "onset_of_direct_absorption_at_1_per_μm_eV": 5.84, "onset_above_band_gap_eV": 0.08, "onset_of_direct_absorption_at_10_per_μm_eV": 5.93, "direct_absorption_at_589_nm_per_μm": 0, "efficiency_of_an_ideal_solar_cell_0.5_μm_thick_by_direct_absorption_percent": 0.0}, "structure": {"cell": {"a": 7.219, "b": 8.465, "c": 9.522, "alpha": 105.22, "beta": 109.98, "gamma": 97.5}, "sites": [["N", "2i", 0.1514, 0.9174, 0.4109], ["N", "2i", 0.2481, 0.846, 0.6209], ["H", "2i", 0.0078, 0.6259, 0.5426], ["H", "2i", 0.0197, 0.6834, 0.9872], ["H", "2i", 0.1117, 0.2889, 0.7318], ["H", "2i", 0.149, 0.9871, 0.3352], ["H", "2i", 0.2499, 0.7643, 0.0329], ["H", "2i", 0.2666, 0.8187, 0.8326], ["H", "2i", 0.3254, 0.5433, 0.3882], ["H", "2i", 0.3509, 0.5346, 0.0329], ["H", "2i", 0.3908, 0.453, 0.6429], ["H", "2i", 0.4163, 0.072, 0.6144], ["H", "2i", 0.4759, 0.9622, 0.8432], ["Mg", "1a", 0, 0, 0], ["C", "2i", 0.014, 0.7718, 0.3802], ["C", "2i", 0.0738, 0.7273, 0.5131], ["C", "2i", 0.2918, 0.961, 0.557], ["C", "2i", 0.3704, 0.8393, 0.7752], ["C", "2i", 0.4852, 0.6987, 0.7705], ["P", "2i", 0.3403, 0.2833, 0.332], ["P", "2i", 0.3738, 0.2734, 0.0174], ["O", "2i", 0.1173, 0.7894, 0.0202], ["O", "2i", 0.181, 0.1196, 0.2378], ["O", "2i", 0.217, 0.1088, 0.9422], ["O", "2i", 0.23, 0.4314, 0.3197], ["O", "2i", 0.2623, 0.4214, 0.0149], ["O", "2i", 0.3389, 0.5404, 0.6975], ["O", "2i", 0.463, 0.3045, 0.5029], ["O", "2i", 0.4719, 0.7091, 0.0562]], "relaxed_in": "r²SCAN+rVV10", "starting_structure": "a measured one from the Crystallography Open Database"}, "ground_state": {"method": "r²SCAN+rVV10", "program": "dft", "energy_above_hull_meV_per_atom": 192, "magnetic_order": "none"}, "notes_on_the_results": {"notes": ["Every transition is moved up by 1.13 eV, which makes the least direct gap 5.82 eV, as in HSE06. The band gap in HSE06 is 5.77 eV, and without phonons nothing is absorbed between the two.", "The transition across r²SCAN+rVV10's least direct gap, at Γ, is forbidden or nearly so: its Kane energy 2|p|²/m is under 0.01 eV. The first transition at that point whose mean Kane energy is 1 eV or more lies 0.68 eV higher.", "Some polarisation reaches 1 per μm at 5.83 eV, and at 6.94 eV all of them do, a spread of 1.11 eV. The first polarisation lies at 41° from b and the last at 48° from a, 81° apart.", "Up to 13 eV, the mean ε₂, smoothed by 0.1 eV, has peaks of 0.93 at 6.5 eV, 1.5 at 7.1 eV, 1.1 at 8.1 eV and 2.1 at 10.5 eV."]}, "run_times": {"this_property": ["HSE06 single point with band energies (57 atoms, 12 k-points, bands at 7 k-points): 67 s on 16 vCPUs (Intel Xeon).", "r²SCAN+rVV10 single point with independent-particle optics (57 atoms, 36 k-points, 234 bands, k·p interpolation between the k-points): 39 s on 16 vCPUs (AMD EPYC).", "r²SCAN+rVV10 single point with independent-particle optics (57 atoms, 36 k-points, 1 k-point for the optics, 90 empty bands): 71 s on 16 vCPUs (Intel Xeon).", "Together these used 47 vCPU-minutes."]}}